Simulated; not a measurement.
{"formula": "La3MnGaS7", "space_group": "P6_3", "property": "refractive index and optical absorption", "method": {"name": "r²SCAN by independent particles, moved to HSE06's gap, without excitons, local fields, phonons or spin–orbit coupling", "program": "dft", "known_error": "We have no test on magnets, and in our tests on 54 other crystals with direct gaps over 1.2 eV, it missed the refractive index measured below the gap by 3% on average."}, "notes": ["In a magnet one shift for all transitions is crude, and those within an ion's own shell, which colour many such crystals, are missing. r²SCAN misplaces the f levels of La, so the transitions from or to them are unreliable.", "The onsets share the error of HSE06's gap. In our tests on eight chalcogenides of divalent manganese, HSE06 missed the measured gap by 0.3 eV on average, and was about 1 eV too narrow in the one oxide.", "The remaining notes are on the crystal's structure and ground state.", "r²SCAN can choose the wrong magnetic order, or give one to a crystal that really has none."], "caution": "The crystal's structure or ground state is in some doubt; see the notes after the results.", "values": {"refractive_index_at_long_wavelengths": 2.48, "electronic_permittivity": 6.14, "refractive_index_at_589_nm": 2.61, "refractive_index_at_589_nm_by_polarisation": {"across c": 2.61, "along c": 2.62}, "birefringence_at_long_wavelengths": 0.001, "birefringence_at_589_nm": 0.007, "abbe_number": 13, "onset_of_direct_absorption_at_1_per_μm_eV": 3.14, "onset_above_band_gap_eV": 0.1, "onset_of_direct_absorption_at_10_per_μm_eV": 3.46, "direct_absorption_at_589_nm_per_μm": 0, "efficiency_of_an_ideal_solar_cell_0.5_μm_thick_by_direct_absorption_percent": 3.0}, "structure": {"cell": {"a": 10.266, "c": 6.068}, "sites": [["La", "6c", 0.1394, 0.3748, 0], ["Mn", "2a", 0, 0, 0.2186], ["Ga", "2b", "1/3", "2/3", 0.5814], ["S", "2b", "1/3", "2/3", 0.2131], ["S", "6c", 0.0883, 0.2334, 0.4602], ["S", "6c", 0.1003, 0.5823, 0.7291]], "relaxed_in": "r²SCAN", "starting_structure": "a measured one from the Crystallography Open Database"}, "ground_state": {"method": "r²SCAN", "program": "dft", "energy_above_hull_meV_per_atom": 0, "magnetic_order": "antiferromagnetic"}, "notes_on_the_results": {"notes": ["Every transition is moved up by 0.98 eV, which makes the least direct gap 3.14 eV, as in HSE06. The band gap in HSE06 is 3.04 eV, and without phonons nothing is absorbed between the two.", "The transition across r²SCAN's least direct gap, at L, is weak: its Kane energy 2|p|²/m is 0.09 eV, as a mean over polarisations (0.07 across c and 0.12 along c). The first transition at that point whose mean Kane energy is 1 eV or more lies 1.98 eV higher.", "Up to 10 eV, the mean ε₂, smoothed, has peaks of 2.4 at 3.6 eV and 9.4 at 7.3 eV.", "Sunlight (AM1.5G) offers 1.7 mA/cm² above the band gap of 3.04 eV, of which a film 500 nm thick on a mirror, with no reflection at its front, absorbs 1.2 by direct transitions. With only the radiative loss of a perfect absorber with that gap, a film's efficiency would be 3.0%.", "The remaining notes are on the crystal's structure and ground state.", "Without a U, the gap in r²SCAN of a compound with moments on an open d shell can be several times too narrow."]}, "run_times": {"this_property": ["HSE06 single point with band energies (24 atoms, 16 k-points, bands at 2 k-points, spin-polarised): 2.1 min on 16 vCPUs (AMD EPYC).", "r²SCAN single point with independent-particle optics, 2 runs (24 atoms, 96 k-points, spin-polarised): 85 s (1 k-point for the optics, 123 empty bands) and 31 min (185 empty bands) on 16 vCPUs (AMD EPYC).", "Together these used 9.3 vCPU-hours."]}}